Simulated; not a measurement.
{"film": "amorphous In–Zn oxide (In:Zn = 1:5)", "defect": "one added H", "method": "Plane-wave PAW DFT in VASP 6.6.1, with the potentials In_d, Ga_d_GW, Zn, O and H, at 450 eV, in a periodic amorphous cell of about 72 metal atoms, made self-consistent at the one k-point (¼, ¼, ¼). Each run begins with a rough one in PBEsol, which in a charged cell gives a BRMIX warning, as it starts from neutral atoms. Every run is a single point at a structure that r²SCAN relaxed in our DFT code, in a cell that a learned potential had quenched. A defect's structure is a minimum from a search about one site. It needn't be the lowest there, nor its charge the stable one. The cell has one defect for about 100 O, and a uniform background cancels any charge. Its O are matched to the perfect film's by the least movement, which also names any vacant site, and a distance from the defect is from the nearest of that site and its H. r²SCAN and LAK are meta-GGAs, and HSE06 is a screened hybrid. A shift is a core electron's binding energy, as XPS sees it, less its element's mean in the perfect cell. An initial-state shift has no hole, and is that of the depth of r²SCAN's 1s level, for the metals too. A shift with the hole comes from the cost in total energy of taking an electron from one atom's O 1s, In 3d, Ga 2p or Zn 2p shell and out of the cell, while the valence electrons relax, without spin, and the atoms and the other core electrons are held. That cost less the 1s level's depth is set against its mean over eight O, or two atoms of that metal, drawn at random from the perfect cell, and the difference is added to the initial-state shift. A defect's cell is aligned with the perfect one on the levels of the half of the atoms that lie furthest from the defect. The atoms described are any hydroxyl's O, the nearest metal to any H on metal and, where electrons are trapped, the nearby metal or pair of metals whose spheres gain most s electrons in r²SCAN. Beside an H, those must also match the metals that hold the electrons in our DFT code. If that leaves no O or no metal, the most changed one is added, which is that within 4 Å whose 1s level the defect moves most, up or down. In, Ga and Zn count as bonded to O within 2.65, 2.35 and 2.5 Å, and to H within 2.45, 2.2 and 2.25, and H to O within 1.3.", "film's_making": "The film is modelled by 6 cubic, periodic and stoichiometric cells of 150 atoms, with no surface and no hydrogen of their own. A learned potential cooled each from a melt, at 30 K/ps from 1,900 to 700 K, at no pressure. Most compositions were cooled more slowly, but those like this one then tend to crystallise. 2 more of this film's cells were dropped for beginning to crystallise. r²SCAN relaxed the cells to zero pressure, though a cube keeps a shear stress of about 1 GPa, and aged them: it put a vacancy (neutral, and +2) or a proton at each O, or a hydride beside each metal atom, relaxed, undid that and relaxed again, and kept any form that was over 0.04 eV lower with no O–O or metal–metal bond. A wider search can still find lower ones. A sputtered or ALD film isn't made so, and its structure may differ.", "known_errors": "An initial-state shift can have the wrong sign beside a defect: in our first 450 or so defects, r²SCAN's hole added 0.4 to 1.0 eV at a hydroxyl, and took 0.3 to 1.0 eV from a metal with trapped electrons, 0.2 ± 0.1 from a hydride's metal and 0.1 ± 0.2 from an O beside a vacancy. Beside a charged defect that was alone, with no free carriers, the shifts would be roughly 0.2 eV higher for each positive charge and lower for each negative one, which can be 100% of them, and that isn't added. The few drawn atoms leave the zero of the shifts with a hole unsure by about 0.04 eV, or 8% of a shift of 0.5 eV. In five defects' cells, a cutoff of 600 eV or four k-points moved r²SCAN's shifts by at most 0.01 eV, or 2% of their mean size. Between gases, such shifts were within about 5% of those of PySCF with all electrons, though each metal had only two or three gases. No larger cell was tried, and no second code has repeated a film.", "lab_check": "Against hydroxyls' measured O 1s shifts in eight crystalline hydroxides and oxyhydroxides, r²SCAN's were 14% (0.16 eV) off on average, mostly too small, which passes our bar of 25%. LAK's and HSE06's were 12% off. In amorphous InGaZnO₄, ZnGa₂O₄ and ZnAl₂O₄, seven separations of O 1s from a metal's line, less the same in that metal's own oxide, were 92% (0.23 eV) off in r²SCAN, which misses that bar, though the sources themselves scatter by 0.1 to 0.3 eV. The shifts of metal–metal bonds in GaSe and InSe had the right sign and were 33% too small, but are too few for a test. No shift at a vacancy or a hydride was checked.", "series": "XPS shifts: added H atoms in amorphous In–Zn oxide (In:Zn = 1:5)", "cell": {"name": "cell 3, site 78", "atoms_with_no_defect": "In12 Zn60 O78", "side_Å": 12.24, "film's_density_g/cm³": 5.92}, "charge": "−1", "hydrogen_is": "H on metal", "atoms_within_4_Å_of_the_defect_or_described_below,_by_their_numbers_in_this_cell,_xyz_in_Å": "H 150: 0.00 0.00 0.00; Zn 35: -0.75 -0.62 1.34; Zn 18: 0.71 -1.12 -1.16; Zn 27: -0.17 1.96 -1.03; O 87: 0.41 0.60 -2.28; O 77: 0.87 -0.07 2.39; O 142: -2.52 0.07 0.62; Zn 29: 2.27 -0.73 1.28; Zn 37: -2.37 -0.71 -1.13; O 78: 0.96 2.55 0.57; O 131: -1.11 -2.14 -1.40; O 82: 1.58 -2.39 0.22; O 132: 2.87 0.09 -0.36; Zn 54: 0.39 1.88 2.40; O 122: -1.15 -2.44 1.79; O 92: -2.15 2.32 -0.86; Zn 12: -2.75 2.05 0.97; In 7: 2.98 2.05 0.04; O 138: -1.61 1.96 2.60; O 95: 1.99 -1.65 -2.61; Zn 50: -1.92 -3.17 0.08; Zn 48: -0.96 0.36 -3.64; Zn 17: 0.43 -3.58 1.24; Zn 44: 2.10 1.22 -3.08; O 99: -2.75 0.02 -2.88", "about_this_form": ["This form came from a search for H on metal, which usually isn't the lowest at this charge: in r²SCAN a hydroxyl beside a metal–metal bond is often lower."], "atoms": [{"line": "O 1s of atom 77", "is": "the most changed O within 4 Å", "neighbours_(and_how_many_O_each_metal_has)": "Zn at 1.91 Å (4 O), Zn at 1.94 Å (4 O), Zn at 2.00 Å (4 O), Zn at 2.01 Å (3 O)", "from_the_defect_Å": 2.55, "in_the_perfect_film": "Zn at 1.91 Å (3 O), Zn at 1.92 Å (4 O), Zn at 2.00 Å (4 O), Zn at 2.03 Å (4 O)", "moved_from_there_Å": 0.11, "initial-state_shift_in_r²SCAN_eV": 0.07, "of_which_the_change_from_the_perfect_film_eV": -0.51, "shift_with_the_hole_eV": {"r²SCAN": 0.11, "LAK": 0.1, "HSE06": 0.1}}, {"line": "Zn 2p of atom 35", "is": "the nearest metal to an H on metal", "neighbours": "O at 1.92, 2.01 and 2.03 Å; H at 1.66 Å; nearest metal Zn at 2.94 Å", "from_the_defect_Å": 1.66, "in_the_perfect_film": "O at 1.89, 1.91 and 1.92 Å; nearest metal Zn at 2.84 Å", "moved_from_there_Å": 0.35, "initial-state_shift_in_r²SCAN_eV": 0.39, "of_which_the_change_from_the_perfect_film_eV": -0.39, "shift_with_the_hole_eV": {"r²SCAN": 0.04, "LAK": 0.03, "HSE06": 0.01}}], "other_atoms_within_4_Å": {"columns": "the atom (and its neighbours), its distance from the defect in Å, its initial-state shift in r²SCAN, and the change in that from the perfect film, in eV", "rows": ["Zn 18 (4 O and 1 H, was 4 O) 1.76 -0.28 -0.22", "Zn 27 (4 O and 1 H, was 4 O) 2.22 -0.04 -0.10", "O 87 (Zn4) 2.39 -0.42 -0.50", "O 142 (Zn4) 2.59 -0.23 -0.39", "Zn 29 (4 O) 2.71 -0.01 -0.18", "Zn 37 (4 O) 2.72 0.55 -0.03", "O 78 (InZn3) 2.79 0.64 -0.11", "O 131 (Zn4) 2.79 -0.07 -0.19", "O 82 (Zn4) 2.87 -0.28 -0.31", "O 132 (InZn2) 2.89 -0.35 -0.15", "Zn 54 (4 O) 3.07 0.05 -0.07", "O 122 (Zn4) 3.24 -0.30 -0.14", "O 92 (Zn4) 3.27 -0.11 -0.04", "Zn 12 (4 O, was 5 O) 3.57 -0.16 -0.14", "In 7 (5 O) 3.62 0.16 -0.05", "O 138 (Zn4) 3.64 0.15 -0.05", "O 95 (Zn4) 3.68 -0.25 -0.10", "Zn 50 (4 O) 3.71 0.21 -0.10", "Zn 48 (4 O) 3.78 -0.33 -0.16", "Zn 17 (4 O) 3.81 -0.43 -0.10", "Zn 44 (4 O) 3.92 0.31 -0.18", "O 99 (Zn4) 3.98 0.04 -0.05"]}, "initial-state_shifts_in_r²SCAN_of_the_cell's_78_O": {"mean_change_from_the_perfect_film_of_the_12_within_4_Å_eV": -0.21, "greatest_eV": {"here": 0.64, "at_the_same_sites_in_the_perfect_film": 0.75}, "number_over_+0.8_eV": {"here": 0, "at_the_same_sites_in_the_perfect_film": 0}}, "rough_addition_to_the_shifts_beside_the_defect_if_it_were_alone,_with_no_background_or_free_carriers,_as_a_point_charge_in_the_film's_calculated_static_permittivity_eV": -0.23, "mean_seconds_for_one_hole_on_16_vCPUs,_with_the_last_two_starting_from_r²SCAN's_orbitals": {"the start in PBEsol": 184, "r²SCAN": 298, "LAK": 430, "HSE06": 2293}, "run_times": ["r²SCAN ground state, with core levels and field gradients, in VASP, 2 runs (150 to 151 atoms): 354 to 383 s each on 16 vCPUs (AMD EPYC, Intel Xeon).", "single points with a core hole in r²SCAN, then LAK, then HSE06, in VASP, 2 runs (151 atoms): 2,565 to 3,846 s each on 16 vCPUs (AMD EPYC).", "LAK ground state, with core levels and field gradients, in VASP (151 atoms): 479 s on 16 vCPUs (AMD EPYC).", "HSE06 ground state, with core levels and field gradients, in VASP (151 atoms): 2,493 s on 16 vCPUs (AMD EPYC)."]}